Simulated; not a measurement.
{"formula": "V2IrSi2", "space_group": "P4/mbm", "property": "optical response and colour of a metal", "method": {"name": "r²SCAN", "program": "dft", "known_error": "In our tests on 21 metals, its reflectance near 633 nm missed the measured one by 4 percentage points in the median, but by 19 to 28 in copper, TiN and AuAl₂, and in an earlier test by 38 in VN."}, "notes": ["The spectrum is that of independent particles, without local fields or spin–orbit coupling. The free electrons' damping isn't calculated, but taken as 0.1 eV. The transitions between bands are smeared by 0.1 eV, and their lifetimes, which would smooth peaks and dips, are left out.", "A reflectance is a flat surface's at normal incidence, and the colour is that of its mirror reflection in daylight. They and ε are means over polarisations. The film is free-standing and has that mean ε, and the sunlight is AM1.5G. The sphere is far smaller than the wavelength, and a value for a range is a mean over photon energy.", "These are the figures of the magnetic order that is given, and can change much with that order. The plasma energy and colour can be far off if the moments are false.", "The lowest plasmon is taken as the first energy at which ε₁ rises through zero with an ε₂ under 2, or under 5 if that zero is sharp. The strongest peak of energy loss can lie far higher. Over 8 eV ε₁ often grazes zero, so the plasmon can be many eV wide, and another zero could have counted. Its energy hasn't been tested against measurement.", "The remaining notes are on the crystal's structure and ground state.", "r²SCAN can give a metal moments that are too large, or that the real one lacks, and can choose the wrong order."], "values": {"unscreened_plasma_energy_of_free_electrons_eV": 1.91, "least_unscreened_plasma_energy_over_polarisations_eV": 1.65, "polarisation_of_plasmon_and_onset": "along c", "lowest_plasmon_eV": 21.21, "interband_onset_eV": null, "reflectance_percent": {"450 nm": 48, "550 nm": 52, "633 nm": 52, "650 nm": 52}, "permittivity_at_633_nm": {"ε1": 10, "ε2": 25}, "interband_ε2": {"0.5 eV": 22, "0.75 eV": 14, "1 eV": 18, "1.25 eV": 23, "1.5 eV": 26, "2 eV": 25, "3 eV": 16, "5 eV": 9.1}, "colour_CIELAB": {"L*": 77, "a*": -1, "b*": 3, "C*": 3}, "sunlight_absorbed_by_an_opaque_piece_percent": 49, "daylight_through_a_10_nm_film_percent": 20, "width_of_hyperbolic_range_eV": 0.0, "absorption_of_a_small_sphere_in_water_um2_per_um3": {"400 to 700 nm": 11, "700 to 1350 nm": 3.2}, "mean_interband_ε2_from_800_to_2500_nm": 20}, "structure": {"cell": {"a": 6.027, "c": 3.798}, "sites": [["V", "4g", 0.1629, 0.6629, 0], ["Ir", "2b", 0, 0, 0.5], ["Si", "4h", 0.3624, 0.8624, 0.5]], "relaxed_in": "r²SCAN", "starting_structure": "a calculated one from the Alexandria database"}, "ground_state": {"method": "r²SCAN", "program": "dft", "energy_above_hull_meV_per_atom": 76, "magnetic_order": "antiferromagnetic"}, "notes_on_the_results": {"notes": ["The free electrons' plasma energy is 1.91 eV (1.7 across c and 2.3 along c). The plasmon is given for light polarised along c, where the crystal conducts best. That polarisation's ε₁ first rises through zero at 0.64 eV, but with an ε₂ of 16 that is too damped to count as a plasmon. The lowest zero that is sharp, or has little loss, is the plasmon at 21.21 eV.", "Up to 8 eV, the mean ε₂ of the transitions between bands has a local peak of 26 at 1.6 eV. For light polarised along c, the ε₂ of the transitions between bands is already over 1 at 0.3 eV, the lowest energy that is looked at, so no onset is given. A clear window, in which it stays under 1 just above the plasmon, is looked for only where the plasmon lies under 5 eV.", "At 633 nm, by axis, ε is 9.4 + 29i across c and 11 + 16i along c. Depending on the polarisation, it reflects 56% across c and 45% along c, a contrast of 11 points.", "The absorption of a small sphere of it in water has no strong, clear peak between 0.5 and 5 eV, but rises to 48 μm² per μm³ by 5 eV. The sphere's plasmon needs ε₁ near −3.5 and a small ε₂.", "From 6.67 eV to 7.65 eV, ε₁ is negative for one polarisation and positive for another, and that is the widest of several such stretches. But to count as hyperbolic it has to be larger in size than ε₂ in both, and no such range is 0.05 eV wide. Within that stretch it comes nearest at 7.25 eV, where ε is 1.5 + 12i across c and −0.86 + 7.2i along c."]}, "run_times": {"this_property": ["r²SCAN single point with independent-particle optics (10 atoms, 576 k-points, 144-point k-mesh for the optics, 126 bands, k·p interpolation between the k-points, spin-polarised): 26 s on 16 vCPUs (AMD EPYC)."]}}